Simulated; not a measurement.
{"formula": "Ti3WN4", "space_group": "Pm-3m", "property": "barrier to an atom's migration", "of": {"atom": "N", "mechanism": "interstitial", "path": "the easiest"}, "method": {"name": "a search for hops in the learned potential PET-MAD, which gave no path to be calculated in r²SCAN", "program": "UPET 0.3.1 and ASE 3.30", "known_error": "For self-interstitials in our tests, plain r²SCAN was within 0.06 eV of the measured barrier in four pure metals, and 0.8 eV above it in platinum."}, "notes": ["Within one search, any second potential only recalculates the energies, with no atom moved, and its figures aren't given here.", "The values leave out spin–orbit coupling."], "values": {"barrier_eV": null}, "structure": {"cell": {"a": 4.253}, "sites": [["Ti", "3c", 0, 0.5, 0.5], ["W", "1a", 0, 0, 0], ["N", "1b", 0.5, 0.5, 0.5], ["N", "3d", 0.5, 0, 0]], "relaxed_in": "r²SCAN", "starting_structure": "an ordered model of a disordered alloy, made by putting other elements into a structure from the Materials Project or the Crystallography Open Database and relaxing it with the learned potential PET-OMat"}, "ground_state": {"method": "r²SCAN", "program": "dft", "energy_above_hull_meV_per_atom": 138, "magnetic_order": "none"}, "notes_on_the_results": {"notes": ["No barrier is given, since the perfect crystal is unstable in the learned potential PET-MAD: relaxed from small random shifts, its atoms end up to 0.2 Å from their sites, and its energy falls by 21 meV per atom, which is too far for the search to follow hops between those sites. That rests on structures that the potential relaxed and DFT didn't."]}, "run_times": {"this_property": ["The learned potential PET-MAD, relaxations and nudged elastic bands for an interstitial's hops, unfinished (65 atoms): 22 s on 16 vCPUs (Intel Xeon)."]}}